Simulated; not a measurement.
{"series": "added I (1 for each (1×1) cell), on bare fcc (100) faces of the class: metal", "what_changes": "the material, and with it the slab's cell and thickness", "about": "These values are gathered from the members' own records, and the series may have further members that aren't given here. A pair of members is compared in the methods that have both. The methods disagree on it if two put it in opposite orders, each by more than any stated margin, and it's otherwise too close to tell if one is within that margin. Signs are counted likewise. A percentage is null where the mean size is within the margin. Agreement between methods doesn't show that they're right.", "quantities": [{"quantity": "the mean energy of 1/2 I₂(g) → I(surface), in eV", "methods_and_checks": ["r²SCAN+rVV10, on the lowest structures that a search on learned potentials and DFT's relaxations found. A mean or a change counts from the starting surface. RPBE and rev-vdW-DF2 are single points on the r²SCAN+rVV10 structures and lattice, and of those only rev-vdW-DF2 has dispersion. The cell keeps the untreated lattice, so a modified layer can be strained. Energies have no zero-point, thermal or spin–orbit terms, and none is a barrier. Against measurements, r²SCAN+rVV10 overbound atoms on metals by a mean 12% of their bonds (28% for halogens), where RPBE erred by 5%, and its shifts of levels were off by 38%. Both missed our marks."], "members": [{"member": "bare Ag(100), at 12.0 per nm²", "note": "Back bonds broken in the cell: 51. Added atoms that lie beneath a neighbour: 7. Atoms other than H, N, O, S and halogens that lie over 1.2 Å from the starting places that they best match: 8 Ag (up to 6.3 Å; 8 lifted by over 1.5 Å, and at most 5.4). With so many moved, another matching of the atoms could give far fewer broken and new bonds. New bonds among the surface's own atoms: 5 Ag–Ag. The added atoms have parted a group of 8 of its own atoms from the rest, so which atom came from where is unsure.", "r²SCAN+rVV10": -1.23, "RPBE": -0.67, "rev-vdW-DF2": -1.02}, {"member": "bare Al(100), at 12.6 per nm²", "note": "Back bonds broken in the cell: 35. Added atoms that lie beneath a neighbour: 5. Atoms other than H, N, O, S and halogens that lie over 1.2 Å from the starting places that they best match: 5 Al (up to 8.0 Å; 5 lifted by over 1.5 Å, and at most 7.6). New bonds among the surface's own atoms: 3 Al–Al. Its own record lists a doubt.", "r²SCAN+rVV10": -1.42, "RPBE": -0.98, "rev-vdW-DF2": -1.32}, {"member": "bare Au(100), at 11.9 per nm²", "note": "Back bonds broken in the cell: 31. Added atoms that lie beneath a neighbour: 1. Atoms other than H, N, O, S and halogens that lie over 1.2 Å from the starting places that they best match: 4 Au (up to 7.1 Å; 4 lifted by over 1.5 Å, and at most 5.3). Its own record lists a doubt.", "r²SCAN+rVV10": -0.87, "RPBE": -0.33, "rev-vdW-DF2": -0.75}, {"member": "bare Ir(100), at 13.6 per nm²", "note": "Back bonds broken in the cell: 16. Added atoms that lie beneath a neighbour: 2. Atoms other than H, N, O, S and halogens that lie over 1.2 Å from the starting places that they best match: 2 Ir (up to 4.6 Å; 2 lifted by over 1.5 Å, and at most 4.2).", "r²SCAN+rVV10": -1.28, "RPBE": -0.49, "rev-vdW-DF2": -1.09}, {"member": "bare Rh(100), at 13.9 per nm²", "note": "Back bonds broken in the cell: 16. Added atoms that lie beneath a neighbour: 2. Atoms other than H, N, O, S and halogens that lie over 1.2 Å from the starting places that they best match: 2 Rh (up to 4.6 Å; 2 lifted by over 1.5 Å, and at most 4.2). Its own record lists a doubt.", "r²SCAN+rVV10": -1.46, "RPBE": -0.65, "rev-vdW-DF2": -1.27}], "agreement": {"margin": 0.03, "all methods": {"on_each_member's_sign": {"agree": 5, "disagree": 0}, "on_each_pair's_order": {"agree": 7, "disagree": 2, "too_close_to_tell": 1}}, "RPBE against r²SCAN+rVV10": {"on_each_member's_sign": {"agree": 5, "disagree": 0}, "on_each_pair's_order": {"agree": 7, "disagree": 2, "too_close_to_tell": 1}, "mean_difference": 0.628, "mean_absolute_difference_as_percent_of_the_mean_size": 50.2, "mean_absolute_difference_in_changes_between_members_as_percent_of_their_mean_size": 72.3}, "rev-vdW-DF2 against r²SCAN+rVV10": {"on_each_member's_sign": {"agree": 5, "disagree": 0}, "on_each_pair's_order": {"agree": 9, "disagree": 1}, "mean_difference": 0.162, "mean_absolute_difference_as_percent_of_the_mean_size": 12.9, "mean_absolute_difference_in_changes_between_members_as_percent_of_their_mean_size": 21.2}}}, {"quantity": "the change of the work function, in eV", "methods_and_checks": ["r²SCAN+rVV10, on the lowest structures that a search on learned potentials and DFT's relaxations found. A mean or a change counts from the starting surface. RPBE and rev-vdW-DF2 are single points on the r²SCAN+rVV10 structures and lattice, and of those only rev-vdW-DF2 has dispersion. The cell keeps the untreated lattice, so a modified layer can be strained. Energies have no zero-point, thermal or spin–orbit terms, and none is a barrier. Against measurements, r²SCAN+rVV10 overbound atoms on metals by a mean 12% of their bonds (28% for halogens), where RPBE erred by 5%, and its shifts of levels were off by 38%. Both missed our marks. A rebuilt layer's shift of levels depends on the structure that its search ended in, which all the methods share. In 76 such layers a second search moved it by a mean 22% (0.24 eV) in r²SCAN+rVV10, and by up to 2 eV, with a change of sign. It moved 78 plain overlayers' shifts by a mean 4%, and seven of those by 0.05 to 0.5 eV."], "members": [{"member": "bare Ag(100), at 12.0 per nm²", "r²SCAN+rVV10": 1.35, "RPBE": 1.26, "rev-vdW-DF2": 1.05}, {"member": "bare Al(100), at 12.6 per nm²", "note": "Its own record lists a doubt.", "r²SCAN+rVV10": 0.66, "RPBE": 0.65, "rev-vdW-DF2": 0.68}, {"member": "bare Au(100), at 11.9 per nm²", "note": "Its own record lists a doubt.", "r²SCAN+rVV10": 0.41, "RPBE": 0.4, "rev-vdW-DF2": 0.23}, {"member": "bare Ir(100), at 13.6 per nm²", "r²SCAN+rVV10": 0.08, "RPBE": 0.07, "rev-vdW-DF2": -0.06}, {"member": "bare Rh(100), at 13.9 per nm²", "note": "Its own record lists a doubt.", "r²SCAN+rVV10": 0.78, "RPBE": 0.71, "rev-vdW-DF2": 0.51}], "agreement": {"margin": 0.03, "all methods": {"on_each_member's_sign": {"agree": 4, "disagree": 1}, "on_each_pair's_order": {"agree": 9, "disagree": 1}}, "RPBE against r²SCAN+rVV10": {"on_each_member's_sign": {"agree": 5, "disagree": 0}, "on_each_pair's_order": {"agree": 10, "disagree": 0}, "mean_difference": -0.038, "mean_absolute_difference_as_percent_of_the_mean_size": 5.8, "mean_absolute_difference_in_changes_between_members_as_percent_of_their_mean_size": 7.6}, "rev-vdW-DF2 against r²SCAN+rVV10": {"on_each_member's_sign": {"agree": 4, "disagree": 1}, "on_each_pair's_order": {"agree": 9, "disagree": 1}, "mean_difference": -0.174, "mean_absolute_difference_as_percent_of_the_mean_size": 27.7, "mean_absolute_difference_in_changes_between_members_as_percent_of_their_mean_size": 26.5}}}]}